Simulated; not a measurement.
{"formula": "Ta5Rh", "space_group": "P4/mmm", "property": "relaxed structure and formation energy", "method": {"name": "r²SCAN", "program": "dft", "known_error": "On alloys and other crystals with few anions or none in our tests, it missed measured formation enthalpies by 0.05 eV per atom and volumes by 1.5% on average. Its competing phases and elements may have used any of our builds. Put on one zero, their energies agreed within 0.13 meV per atom in nine of ten, but about one magnetic run in fifty ended in another state."}, "notes": ["A learned potential took the relaxation's first steps, and DFT finished it. No distortion of lower symmetry was looked for, except any that an order of spins or orbitals brings, so the crystal may be unstable against one.", "The values with spin–orbit coupling rest on a further run, with no atom moved. All the others leave it out.", "The hull is built from a list of measured and predicted phases of these elements, in the same method. Most of those were relaxed by a learned potential and then loosely by DFT, which in a few left the potential's cell as it was.", "In our tests the cohesive energies of 22 transition metals missed by 0.4 eV per atom on average, and a compound carries its elements' errors in proportion.", "The states at the Fermi level are averaged over about 0.1 eV.", "A label such as Ta1 counts that element's sites, in the structure's order.", "The formation energy is relative to bcc Ta and fcc Rh."], "structure": {"cell": {"a": 3.257, "c": 9.759}, "sites": [["Ta", "1a", 0, 0, 0], ["Ta", "2g", 0, 0, 0.3394], ["Ta", "2h", 0.5, 0.5, 0.1704], ["Rh", "1d", 0.5, 0.5, 0.5]], "relaxed_in": "r²SCAN", "before_relaxation": {"source": "a calculated one from the Alexandria database", "space_group": "P4/mmm", "cell": {"a": 3.28, "c": 9.783}, "sites": [["Ta", "1a", 0, 0, 0], ["Ta", "2g", 0, 0, 0.3385], ["Ta", "2h", 0.5, 0.5, 0.1704], ["Rh", "1d", 0.5, 0.5, 0.5]]}}, "values": {"formation_energy_eV_per_atom": -0.206, "energy_above_hull_meV_per_atom": 41, "cohesive_energy_eV_per_atom": 7.74, "band_gap_eV": 0.0, "states_at_fermi_level_per_eV_per_atom": 0.76, "unenhanced_sommerfeld_coefficient_mJ_per_K2_per_mol_of_atoms": 1.79, "density_g_per_cm3": 16.16, "volume_Å3_per_atom": 17.25, "magnetic_order": "none", "formation_energy_with_spin_orbit_eV_per_atom": -0.211, "band_gap_with_spin_orbit_eV": 0.0, "states_at_fermi_level_with_spin_orbit_per_eV_per_atom": 0.79, "dimensions_of_bonding": 3, "is_polar": false, "nearest_neighbours_Å": {"Ta–Rh": 2.79, "Ta–Ta": 2.83}, "neighbours": {"Ta1": "14 Ta (8 at 2.84, 4 at 3.26 and 2 at 3.31 Å)", "Ta2": "4 Rh at 2.79 Å and 10 Ta at 2.83 to 3.31 Å", "Ta3": "13 Ta (8 at 2.83 to 2.84 and 5 at 3.26 to 3.33 Å) and 1 Rh at 3.22 Å", "Rh": "10 Ta (8 at 2.79 and 2 at 3.22 Å) and 4 Rh at 3.26 Å"}, "lowest_mixture_of_other_formulas": [{"formula": "Ta3Rh", "space_group": "Pm-3n", "share_of_atoms": 0.667, "formation_energy_eV_per_atom": -0.364, "structure_is_by_analogy": true}, {"formula": "Ta", "space_group": "P-42_1m", "share_of_atoms": 0.333, "formation_energy_eV_per_atom": -0.01, "lies_below_the_elements_reference": true, "structure_is_from": "the Materials Project"}], "energy_above_that_mixture_meV_per_atom": 40}, "notes_on_the_results": {"notes": ["The crystal lies 41 meV per atom above another structure of this formula, one from Alexandria in space group C2/m. That structure has a formation energy of −0.247 eV per atom and 17.2 Å³ per atom, and is listed with 6 atoms in its primitive cell. On its own mesh of k-points, that structure's gap is zero in r²SCAN.", "No lower state came from starting with parallel spins."]}, "run_times": {"relaxation_and_ground_state": ["The learned potential PET-MAD, first guess at the structure, which DFT may not use (6 atoms): 13 s on 4 vCPUs (AMD EPYC).", "r²SCAN single point, 5 runs (6 atoms): from 3 s (324 k-points, light settings) to 6 s (324 k-points, spin-polarised, light settings) on 4 vCPUs (AMD EPYC), summing to 24 s.", "r²SCAN relaxation (6 atoms, 384 k-points, 5 steps): 6 s on 4 vCPUs (AMD EPYC).", "r²SCAN relaxation (6 atoms, 864 k-points, 4 steps): 9 s on 16 vCPUs (Intel Xeon).", "r²SCAN single point with band energies (6 atoms, 432 k-points, bands at 205 k-points): 11 s on 4 vCPUs (AMD EPYC).", "r²SCAN single point with density of states (6 atoms, 243 k-points, 1,944-point k-mesh for the density of states): 6 s on 4 vCPUs (AMD EPYC).", "r²SCAN+SOC single point with density of states (6 atoms, 243 k-points, 1,944-point k-mesh for the density of states): 8 s on 16 vCPUs (AMD EPYC).", "Together these used 8.5 vCPU-minutes."]}}